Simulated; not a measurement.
{"formula": "CaHfSi2O7", "space_group": "C2", "property": "surface energy and band edges", "of": {"face": "(1 1 0)", "terminations": ["O, with O at 0.17 Å and Hf at 0.31 Å beneath it as cut", "O, with O at 0.20 Å and Ca at 0.64 Å beneath it as cut"]}, "method": {"name": "r²SCAN on a slab", "program": "dft"}, "notes": ["The cut breaks 7.8 Ca–O (2.29 to 2.64 Å) and 7.8 Hf–O (2.07 to 2.12 Å) bonds per nm², for the two new faces together.", "The slab's two sides differ, so its energy and stress are their means, and any pair of numbers is in the order of the terminations.", "The slab is bare and stoichiometric. A learned potential (PET-OMat) chose its cut.", "The values leave out spin–orbit coupling.", "The remaining notes are on the crystal's structure and ground state.", "The gap in r²SCAN is typically 20 to 30% too narrow, by our tests."], "caution": "Some of these results are doubtful; see the notes after them.", "structure": {"cell": {"a": 6.847, "b": 8.626, "c": 4.679, "beta": 101.55}, "sites": [["Ca", "2a", 0, 0, 0], ["Hf", "2a", 0, 0.6081, 0], ["Si", "4c", 0.2127, 0.2841, 0.4188], ["O", "2b", 0, 0.2288, 0.5], ["O", "4c", 0.1249, 0.7915, 0.2793], ["O", "4c", 0.1874, 0.4464, 0.2377], ["O", "4c", 0.2336, 0.6452, 0.7883]], "relaxed_in": "r²SCAN", "starting_structure": "a calculated one from the Open Quantum Materials Database", "slab": {"atoms": 33, "thickness_A": 15.9, "surface_cell": {"a": 4.68, "b": 5.51, "gamma": 82.8}}}, "values": {"mean_surface_energy_J_per_m2": null, "ionisation_energy_eV": null, "electron_affinity_eV": null}, "ground_state": {"method": "r²SCAN", "program": "dft", "energy_above_hull_meV_per_atom": 1, "magnetic_order": "none"}, "notes_on_the_results": {"notes": ["As cut, the slab has an electric field inside, from a polar cut or from charge that passes between its sides, and it wasn't relaxed. Another termination of this face needn't have one. Such a field tilts a slab's levels, and makes its energy depend on its thickness. So its figures are unreliable, and none is given as a value."], "on_the_method": {"known_error": "None applies, since it gives no value."}}, "run_times": {"this_property": ["The learned potential PET-OMat, first guess at the structure, which DFT may not use (11 atoms): 12 s on 4 vCPUs (AMD EPYC).", "The learned potential PET-OMat, screening and relaxations of candidate slabs, 6 runs (at most 128 atoms): from 1.7 min (1 face) to 13 min (13 faces) on 16 vCPUs (AMD EPYC), summing to 26 min.", "r²SCAN single point, 20 runs: from 18 s (66 atoms, 4 k-points, cell with vacuum) to 5.7 min (110 atoms, 40 k-points, cell with vacuum) on 16 vCPUs (AMD EPYC), summing to 27 min.", "r²SCAN single point, 6 runs: from 10 s (11 atoms, 90 k-points) to 28 s (22 atoms, 60 k-points) on 4 vCPUs (AMD EPYC), summing to 99 s.", "r²SCAN relaxation in a fixed cell, 4 runs (6 k-points, cell with vacuum): from 40 s (66 atoms, 7 steps) to 1.8 min (110 atoms, 9 steps) on 16 vCPUs (AMD EPYC), summing to 5.2 min.", "r²SCAN single point with band energies, 2 runs (110 atoms, cell with vacuum): 1.9 min (9 k-points, bands at 16 k-points) and 2.5 min (6 k-points, bands at 17 k-points) on 16 vCPUs (AMD EPYC).", "r²SCAN single point with band energies, 2 runs (11 atoms, bands at 1 k-point): 8 s (48 k-points) and 8 s (54 k-points) on 4 vCPUs (AMD EPYC).", "HSE06 single point with band energies (11 atoms, 48 k-points, bands at 2 k-points): 14 s on 16 vCPUs (AMD EPYC).", "HSE06 single point (66 atoms, 4 k-points, cell with vacuum): 68 s on 16 vCPUs (AMD EPYC).", "Together these used 17 vCPU-hours.", "These runs were for 6 cuts of its faces together."]}}